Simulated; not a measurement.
{"formula": "Ba3W2O9", "space_group": "R-3c", "property": "core-level binding energy in X-ray photoemission", "of": {"line": "W 4f7/2"}, "method": {"name": "HSE06 without the valence electrons' spin–orbit coupling, with a core electron taken out of one atom in a supercell of 56 atoms, and the valence electrons relaxed (ΔSCF)", "program": "dft", "known_error": "In our tests without moments, this calculation in HSE06 put 15 measured lines of elements past Ti too low by 0.4 to 2.8 eV, so only differences between one element's crystals should be set against measurements."}, "notes": ["The hole leaves the supercell charged. The DFT code adds 0.56 eV for its periodic images, with the electrons' permittivity of 3.8 to 3.9 that it gives in r²SCAN.", "Counted from the valence band's top, an energy tells as much of that top as of the atom's charge, and a spectrum that is counted from the Fermi level would lie higher.", "The energies are the calculation's own, with no measured line to set their scale. In the supercell, the DFT code's search for a lower state of the electrons was off. Satellites, vibrations and surfaces are left out.", "The remaining notes are on the crystal's structure and ground state.", "In a wide-gap oxide of Ti, V, Nb, Ta, Mo or W, the gap in r²SCAN is typically 0 to 15% below the measured edge of absorption, by our tests."], "structure": {"cell": {"a": 10.159, "c": 13.996}, "sites": [["Ba", "18e", 0.3291, 0, 0.25], ["W", "12c", 0, 0, 0.145], ["O", "18e", 0.8549, 0, 0.25], ["O", "36f", -0.0014, 0.1604, 0.0896]], "relaxed_in": "r²SCAN", "starting_structure": "a measured one from the Crystallography Open Database"}, "values": {"binding_energy_from_the_valence_band_top_eV": 32.31, "counted_from": "the valence band's top"}, "ground_state": {"method": "r²SCAN", "program": "dft", "energy_above_hull_meV_per_atom": 0, "magnetic_order": "none"}, "notes_on_the_results": {"notes": ["The same calculation in plain r²SCAN gives 33.39 eV. Part of that difference is the core's own, and alike in all of the element's crystals."]}, "run_times": {"this_property": ["HSE06 single point (28 atoms, 18 k-points): 48 s on 16 vCPUs (AMD EPYC).", "r²SCAN DFPT permittivity and Born charges with their ground state (28 atoms, 3×3×3 k-mesh, 4×4×4 k-mesh for the field's response in a reduced basis): 2.9 min on 16 vCPUs (Intel Xeon).", "pydefect, image-charge correction: 3 s on 4 vCPUs (AMD EPYC).", "HSE06 ΔSCF core-level binding energy from a ground state and a spin-polarised core-hole run (56 atoms, 9 k-points): 12 min on 16 vCPUs (AMD EPYC).", "r²SCAN single point (28 atoms, 18 k-points): 7 s on 4 vCPUs (AMD EPYC).", "r²SCAN ΔSCF core-level binding energy from a ground state and a spin-polarised core-hole run (56 atoms, 9 k-points): 37 s on 16 vCPUs (AMD EPYC).", "Together these used 4.4 vCPU-hours."]}}